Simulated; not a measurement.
{"film": "amorphous In–Sn–Zn oxide (In:Sn:Zn = 4:1:1)", "defect": "one added H", "series": "Added H atoms in amorphous In–Sn–Zn oxide (In:Sn:Zn = 4:1:1), from site to site", "method": "Plane-wave PAW DFT in our DFT code, at the one k-point (¼, ¼, ¼) and at the film's own fixed lattice. r²SCAN found the structures, with the middle of a smooth cutoff at 330 eV in the searches and then at 540 eV. HSE06, DD-PBE0 and HISS are single points at those structures, at 510 eV. DD-PBE0 has 1/ε∞ = 0.248 of exact exchange, by the film's calculated ε∞, and HISS is a double range-separated hybrid. An even number of electrons was relaxed without spin, and then tested for a lower magnetic state in r²SCAN, but in the hybrids only at saddles with a narrow gap. \"HSE06, relaxed\" is no single point, but has each structure converged again in HSE06. At each charge DFT relaxed starting structures about the site, and for a full shell that stayed there a learned potential proposed more. The lowest form at the site was taken, which needn't be the lowest in the cell. Where hops were searched, it then settled, step by step, into any lower minimum that it reaches with its electrons kept, either over less than 0.2 eV or, if that minimum is no hop away, by a way no higher than its lowest hop. Values are for the settled form unless they say otherwise. H was searched throughout one sphere, of radius 3.5 Å about an O, so its forms lie at different places. At +1 it's a hydroxyl. At −1 it was searched as H⁻ on metal, and separately as a hydroxyl beside two electrons that metals trap within 4.2 Å of the H, and a level takes the lower of those in each method unless it says otherwise. That second search mostly began by drawing two metals together as the O between them made way, or by making room for a lone pair on any Sn, Sb or Ge. It had no learned potential, hops or settling, so how fast its form arises is unknown, and charge 0 wasn't started from it. A formation energy has the Fermi level at the conduction edge, counts O from ½O₂ and H from ½H₂ at rest, and has Kumagai and Oba's correction for a charge's images. A level (q/q′) is the Fermi level at which those charges tie. Levels are counted from the same method's conduction edge in the perfect cell, with its atoms at rest, so a negative one is in the gap and a positive one in the band. That edge is at Γ, from a 2×2×2 mesh. Electrons that spread over more than a quarter of the atoms are the band's, and give no value. Atoms' shares and charges, lengths and harmonic wavenumbers are r²SCAN's. A free energy adds the ideal gas and three modes for each atom that comes or goes, and no other change in the film's vibrations or edges. To see whether the glass itself had relaxed, each full shell's form was undone, with any missing O put back in the best of up to 25 holes. A form one hop away wasn't, and may include such a gain. It's the end of one of the lowest few hops, and others may end lower. A metal counts as bonded to O and to H within 2.65 and 2.45 Å for In, 2.6 and 2.35 Å for Sn and 2.5 and 2.25 Å for Zn. A bond to O is broken or made if it passes that by 0.15 Å on both sides. Coordinates are in Å from the O, the vacant site, the H or the middle of two H.", "film's_making": "The film is modelled by 6 cubic and periodic cells of 150 atoms, with no surface and no hydrogen of their own. They're fully oxidised (In at +3, Sn at +4, Zn at +2), so no cation dopes them, and they have no carriers. A learned potential cooled each from a melt, at 30 K/ps from 1,900 to 700 K, at no pressure. Its cations began mixed at random, and cells so small can't show whether they would separate. r²SCAN relaxed the cells to zero pressure, though a cube keeps a shear stress, mostly of 1 to 2 GPa, and aged them: it put a vacancy (neutral, and +2) or a proton at each O, or a hydride beside each metal atom, relaxed, undid that and relaxed again, and kept forms that were over 0.04 eV lower with no O–O or metal–metal bond. A wider search can still find lower ones. A sputtered or ALD film isn't made so, and its structure may differ.", "known_errors": "A random sample of defects was repeated, across some tens of amorphous oxides of In or Sn with various other cations. At the same structures, 34 r²SCAN levels differed in VASP by 0.03 eV, and 70 formation energies by 0.05 (root mean squares; 2 and 4% of the gap). From each method's conduction edge, 136 levels lay on average 0.53 eV higher in r²SCAN than in the RPA with G₀W₀'s edge, and 0.38 higher in HSE06 (20 and 14% of G₀W₀'s gap). DD-PBE0's and HISS's differed from the RPA's by 2 and 4% of it (root mean squares), though their gaps are 19 and 23% wider. None of those was a one-electron level, or that of a hydroxyl's own search. At 16 sites in ten oxides with other cations than In, Ga and Zn, about 50% more starts were added to r²SCAN's search for a hydroxyl at −1. Fourteen kept their energy within 0.05 eV. One came out 0.09 eV higher, and one 0.74 lower, which lowers its level by about a third of r²SCAN's gap. The following tests are of the same methods in amorphous In–Ga–Zn oxides. At 34 sites r²SCAN's search was repeated with twice the effort and another seed. Of their 60 forms, 49 kept their energy within 0.05 eV. Seven came out lower, by up to 0.4 eV (about 30% of r²SCAN's gap), and four higher, by up to 0.75. Forms in five compositions were relaxed again in cells eight times as large, in r²SCAN at the lower cutoff and with no new search. Some bare vacancies then gave their electrons to the band, and fell by 0.4 to 1.5 eV (30% of r²SCAN's gap or more), so the small cell can hold forms that a film wouldn't. They were all three neutral ones whose filled level lay within 0.3 eV of the conduction edge, three of 13 from there to 0.7, and seven of nine at +1 within 0.6, but none of 13 deeper forms. With electrons kept at the defect, 39 levels moved by 0.05 eV (root mean square; 4% of that gap), and 81 formation energies by 0.06, but 20 others, in which more than five atoms move over 0.5 Å, by 0.18 (15%). Those tests were made before the hydroxyl was searched at −1. With about twice the starts its energy stayed within 0.05 eV at 17 of 24 sites, fell at six, by up to 0.3 eV (about 25% of r²SCAN's gap), and rose at one, by 0.4. A site then also starts from the whole cell's other minima, which lowered about one in eight, by a median of 0.3 eV and up to 1.2. Others may be missed by as much. In cells eight times as large, 20 forms with two electrons trapped beside one H were relaxed again too. Five of the nine whose filled level lay over r²SCAN's conduction edge or within 0.3 eV of it gave them to the band, but none of 11 deeper ones. With their electrons kept, their levels moved by 0.05 eV (root mean square; 3% of r²SCAN's gap). With the hydroxyl, 13 r²SCAN levels differed in VASP by 0.02 eV (2% of the gap), and 11 lay on average 0.57 eV over the RPA's, HSE06's 0.36 over, DD-PBE0's 0.04 under and HISS's 0.06 over (19, 12, 1 and 2% of G₀W₀'s gap). The correction for images puts its whole charge at the H, which by a model of two point charges lowers its level by about 0.02 eV.", "lab_check": "Nothing that this method gives for defects in this film has been checked against measurements. Against six measured amorphous oxides with Sn or Mg, HSE06's gaps were on average 31% too narrow, and HISS's and DD-PBE0's 12 and 15% off (root mean squares). What follows is of the same method in oxides of In, Ga and Zn alone. We found no measured thermodynamic level or formation energy of this defect in an amorphous film, so those and their trends with composition are unchecked. r²SCAN and HSE06 make H a shallow donor in crystalline ZnO, In₂O₃ and β-Ga₂O₃, as H or muonium is observed to be, while DD-PBE0 and HISS put its (+1/−1) level 0.3 eV under β-Ga₂O₃'s conduction edge. In dense amorphous InGaZnO₄ each method makes the lowest H⁺ stabler than the lowest H⁻ up to the conduction edge, in all eight cells, and in HSE06 no neutral atom was stable at any of 58 sites, as measured carriers and muons imply. A hydroxyl beside two trapped electrons, which was searched after that check, is stabler than the cell's lowest H⁺ at the edge in one of them in DD-PBE0 and HISS, and in none in r²SCAN or HSE06. With no bar set, H⁻'s filled level there (at the 50 or so sites where it stood out from the valence band) was on average 27% shallower in HSE06 than a measured state that grows with H but may be OH's, and 3 to 6% deeper in HISS and DD-PBE0. Five of hydrogen's harmonic wavenumbers in crystalline ZnO and In₂O₃ were 5.3% from measured ones in r²SCAN (root mean square, with the stretches' anharmonicity taken out), which just misses our bar of 5%. HSE06's gap of amorphous InGaZnO₄ is 21% under measured ones, and DD-PBE0's and HISS's are 8 to 9% over.", "cell": {"atoms": "In40 Sn10 Zn10 O90", "side_Å": 12.47, "film's_density_g/cm³": 6.72}, "site": "cell 2, site 140, an O that was chosen at random, apart from its cell's others", "cell's_gap_eV": {"r²SCAN": 0.93, "HSE06": 1.94, "DD-PBE0": 2.61, "HISS": 2.82, "HSE06, relaxed": 2.02}, "calculated_static_permittivity_in_the_correction": 15.4, "charges": [{"charge": "+1", "starting_structures": "58, of which 5 went to another place or bonding", "hydrogen_is": "a hydroxyl", "hydrogen": [{"nearest_O_Å": 0.992, "next_O_Å": 1.7, "between_those_O_Å": 2.67, "nearest_O's_metals": "Zn at 2.00 Å (5 O), Zn at 2.23 Å (5 O), Sn at 2.24 Å (7 O)", "Bader_charge_e": 0.61}], "from_the_chosen_site_Å": 3.14, "film's_change": {"furthest_move": "O by 1.09 Å", "move_over_0.5_Å": "2 O and 1 In", "bonds_broken": "3 In–O", "bonds_made": "2 In–O and 1 Sn–O"}, "atoms_within_3.5_Å_xyz": "H 0.00 0.00 0.00; O -0.33 0.93 0.09; O 0.17 -1.69 -0.02; Zn 0.17 1.20 2.01; Sn -1.25 -1.70 -1.42; O -0.75 0.01 -2.53; Zn -2.52 0.88 0.48; Sn -0.44 1.90 -1.93; O -2.28 -0.82 1.40; In -0.69 -2.20 2.04; O 0.25 -0.46 3.14; In 2.37 -2.17 0.17; O 1.54 1.71 -2.26; O -3.02 -0.60 -1.22; O 2.05 1.79 1.99; O -2.31 2.49 -0.70", "H's_wavenumbers_cm⁻¹": [3150, 1219, 923], "formation_energy_eV": {"r²SCAN": -1.52, "HSE06": -1.4, "DD-PBE0": -1.11, "HISS": -1.06, "HSE06, relaxed": -1.37}, "of_which_the_images'_correction_in_r²SCAN_eV": 0.07, "to_add_for_a_free_energy_eV": {"for its H, against 0.05 bar of H₂": {"100 °C": 0.45}}}, {"charge": "0", "searched_without": "any start from the hydroxyl beside trapped electrons, which with one electron may be a form too, and the lowest", "starting_structures": "2, of which 2 gave electrons to the conduction band", "no_form": "r²SCAN found none here, and the hybrids weren't tried."}, {"charge": "−1", "searched_as": "H⁻ on metal", "starting_structures": "45, of which 3 went to another place or bonding and 23 gave electrons to the conduction band", "hydrogen_is": "H on metal", "hydrogen": [{"nearest_O_Å": 2.497, "its_metals": "Zn at 1.72 Å (3 O), In at 1.93 Å (6 O)", "Bader_charge_e": -0.45}], "from_the_chosen_site_Å": 3.16, "film's_change": {"furthest_move": "Zn by 0.67 Å", "move_over_0.5_Å": "1 Zn", "bonds_broken": "1 Zn–O"}, "atoms_within_3.5_Å_xyz": "H 0.00 0.00 0.00; Zn -1.06 0.82 1.08; In 0.67 -1.81 -0.11; O 2.10 -0.43 1.29; O -1.54 -1.96 -0.29; O 0.40 1.99 1.67; O -2.33 1.34 -0.33; In 2.20 1.59 0.60; O 1.29 -1.55 -2.13; O 2.33 1.10 -1.41; O -0.02 -2.49 1.82; O -1.31 -0.31 2.81; O 0.08 1.91 -2.48; In 1.29 0.31 -3.07; In 1.05 -1.21 3.02", "H's_wavenumbers_cm⁻¹": [1420, 865, 762], "highest_filled_Kohn–Sham_level_with_over_8%_on_H,_where_near_or_over_the_valence_edge_eV": {"r²SCAN": -0.48, "HSE06": -1.26, "DD-PBE0": -1.92, "HISS": -2.01, "HSE06, relaxed": -1.4}, "formation_energy_eV": {"r²SCAN": 2.05, "HSE06": 1.91, "DD-PBE0": 1.61, "HISS": 1.45, "HSE06, relaxed": 1.85}, "of_which_the_images'_correction_in_r²SCAN_eV": 0.1, "to_add_for_a_free_energy_eV": {"for its H, against 0.05 bar of H₂": {"100 °C": 0.31, "250 °C": 0.43}}}, {"charge": "−1", "searched_as": "a hydroxyl beside two trapped electrons", "starting_structures": "133, of which 97 gave electrons to the conduction band, 6 went to another place or bonding and 3 trapped their charge elsewhere in the film. The structure given was relaxed from a minimum of another search in this cell", "hydrogen_is": "a hydroxyl", "hydrogen": [{"nearest_O_Å": 0.993, "next_O_Å": 1.69, "between_those_O_Å": 2.67, "nearest_O's_metals": "Zn at 2.02 Å (5 O), Zn at 2.23 Å (5 O), Sn at 2.27 Å (7 O)", "Bader_charge_e": 0.6}], "trapped_electrons": {"of_the_highest_filled_level": "In with 4 O has 19% (and gains 0.65 e), In with 5 O has 10% (and gains 0.31 e)", "closest_of_those_metals": "In–In at 3.06 Å, against 3.28 in the perfect film"}, "from_the_chosen_site_Å": 3.14, "film's_change": {"furthest_move": "O by 1.93 Å", "move_over_0.5_Å": "3 O", "bonds_broken": "4 In–O", "bonds_made": "2 In–O and 1 Sn–O"}, "atoms_within_3.5_Å_xyz": "H 0.00 0.00 0.00; O -0.33 0.93 0.09; O 0.17 -1.68 -0.04; Zn 0.15 1.22 2.03; Sn -1.23 -1.67 -1.45; O -0.74 0.03 -2.55; Zn -2.52 0.88 0.48; Sn -0.49 1.93 -1.95; O -2.37 -0.89 1.33; In -0.74 -2.20 2.02; O 0.03 -0.53 3.17; O -3.00 -0.52 -1.21; O 1.47 1.70 -2.39; In 2.42 -2.21 0.17; O 2.03 1.08 2.47; O -2.28 2.55 -0.66", "H's_wavenumbers_cm⁻¹": [3129, 1217, 933], "trapped_electrons'_Kohn–Sham_level_eV": {"r²SCAN": 0.14, "HSE06": -0.26, "DD-PBE0": -0.87, "HISS": -0.64, "HSE06, relaxed": -0.43}, "formation_energy_eV": {"r²SCAN": 1.1, "HSE06": 1.01, "DD-PBE0": 0.73, "HISS": 0.97, "HSE06, relaxed": 0.95}, "of_which_the_images'_correction_in_r²SCAN_eV": 0.06, "to_add_for_a_free_energy_eV": {"for its H, against 0.05 bar of H₂": {"100 °C": 0.45}}, "relaxed_at_+1,_in_r²SCAN_at_the_lower_cutoff": {"over_the_form_given_at_+1_eV": 0.0, "film's_furthest_atom_from_its_first_place_Å": 1.09}}], "level_(+1/−1)_from_the_conduction_edge_eV": {"r²SCAN": 1.31, "HSE06": 1.21, "DD-PBE0": 0.92, "HISS": 1.01, "HSE06, relaxed": 1.16}, "that_level_with_each_form_at_−1_eV": {"searched as H⁻ on metal": {"r²SCAN": 1.78, "HSE06": 1.65, "DD-PBE0": 1.36, "HISS": 1.25, "HSE06, relaxed": 1.61}, "searched as a hydroxyl beside two trapped electrons": {"r²SCAN": 1.31, "HSE06": 1.21, "DD-PBE0": 0.92, "HISS": 1.01, "HSE06, relaxed": 1.16}}, "stable_charge_at_the_conduction_edge,_before_any_hop": {"r²SCAN": "+1", "HSE06": "+1", "DD-PBE0": "+1", "HISS": "+1", "HSE06, relaxed": "+1"}, "those_methods_agree_on_it": true, "notes": ["At charge +1, the film doesn't go back once the defect is undone, but in r²SCAN stays 0.12 eV over where it began.", "In the second form at −1, in r²SCAN and HSE06, the highest filled level lies over the conduction edge or within 0.3 eV of it, so in a larger cell the band may take its electrons.", "In the second form at −1, the film doesn't go back once the defect is undone, but in r²SCAN stays 0.12 eV over where it began."], "note_on_the_runs": "A run of rough relaxations has up to four, with the time of all and the steps of the longest.", "run_times": ["rough r²SCAN relaxations of a search, in our DFT code, 70 runs (150 to 151 atoms): 57 to 2,913 s each on 4 vCPUs (AMD EPYC, AMD EPYC 9755, Intel Xeon).", "relaxations with a learned potential, and not DFT, 2 runs (151 atoms): 5 to 6 s each on one shared H100.", "r²SCAN relaxation and single point, in our DFT code, 6 runs (150 to 151 atoms): 141 to 397 s each on 8 vCPUs (AMD EPYC, AMD EPYC 9755, Intel Xeon).", "single points in HSE06, DD-PBE0, HISS, with the search for lower states, in our DFT code, 4 runs (150 to 151 atoms): 38 to 71 s each on one H100.", "HSE06 relaxation and single point, in our DFT code, 4 runs (150 to 151 atoms): 21 to 29 s each on one H100.", "r²SCAN force constants by finite differences, in our DFT code, 3 runs (151 atoms): 174 to 338 s each on 8 vCPUs (AMD EPYC, AMD EPYC 9755).", "the molecule H₂ in each method, in our DFT code (2 atoms): 56 s on one H200.", "single points in r²SCAN, HSE06, DD-PBE0, HISS, with the search for lower states, in our DFT code (150 atoms): 122 s on one H100.", "single points in HSE06, with the search for lower states, in our DFT code (150 atoms): 40 s on one H100."]}